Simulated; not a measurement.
{"formula": "C8H4N8", "space_group": "P2_1", "property": "band gap", "method": {"name": "HSE06, without phonons or spin–orbit coupling, but for the values that name the coupling", "program": "dft", "known_error": ""}, "notes": ["HSE06's band edges were sought on its k-mesh, at points where the ground state's bands lie at or near their edges, and where its own levels pointed to a narrower gap. So a place that symmetry doesn't fix is usually taken from those bands, and is only rough.", "Coordinates of k are in the reciprocal axes of the conventional cell."], "values": {"band_gap_eV": 3.91, "gap_type": "direct", "valence_top_at": "near k = (0.5, 0.43, −0.04)", "conduction_bottom_at": "near k = (0.5, 0.43, −0.04)", "least_direct_gap_eV": 3.91, "band_gap_with_spin_orbit_eV": 3.91}, "structure": {"cell": {"a": 7.46, "b": 5.052, "c": 11.738, "beta": 104.55}, "sites": [["C", "2a", 0.0247, -0.0008, 0.2511], ["C", "2a", 0.0308, 0.8589, 0.6281], ["C", "2a", 0.0366, 0.3047, 0.8407], ["C", "2a", 0.097, 0.6803, 0.7181], ["C", "2a", 0.1565, 0.3576, 0.4334], ["C", "2a", 0.2135, 1, 0.313], ["C", "2a", 0.2786, 0.1792, 0.4046], ["C", "2a", 0.3262, 0.8048, 0.2776], ["H", "2a", 0.1259, 0.9998, 0.6054], ["H", "2a", 0.2064, 0.494, 0.5057], ["H", "2a", 0.2422, 0.6803, 0.764], ["H", "2a", 0.4229, 0.1756, 0.4527], ["N", "2a", 0.068, 0.6249, 0.1277], ["N", "2a", 0.2236, 0.311, 0.8966], ["N", "2a", 0.2452, 0.6339, 0.1907], ["N", "2a", 0.2859, 0.1187, 0.9591], ["N", "2a", 0.3638, 0.9572, 0.0167], ["N", "2a", 0.373, 0.463, 0.1732], ["N", "2a", 0.4739, 0.0304, 0.7519], ["N", "2a", 0.5037, 0.7403, 0.314]], "relaxed_in": "r²SCAN+rVV10", "starting_structure": "a measured one from the Crystallography Open Database"}, "ground_state": {"method": "r²SCAN+rVV10", "program": "dft", "energy_above_hull_meV_per_atom": 402, "band_gap_eV": 3.15, "magnetic_order": "none"}, "notes_on_the_results": {"notes": ["Spin–orbit coupling doesn't change the gap in r²SCAN on this structure, and so is taken not to change HSE06's."]}, "run_times": {"this_property": ["HSE06 single point with band energies (40 atoms, 12 k-points, bands at 9 k-points): 30 s on 16 vCPUs (AMD EPYC).", "r²SCAN single point (40 atoms, 24 k-points): 15 s on 4 vCPUs (AMD EPYC).", "r²SCAN single point (40 atoms, 96 k-points): 17 s on 16 vCPUs (AMD EPYC).", "r²SCAN single point with band energies, 3 runs (40 atoms, 24 k-points): from 13 s (bands at 23 k-points) to 25 s (bands at 77 k-points) on 16 vCPUs (AMD EPYC), summing to 55 s.", "r²SCAN+SOC single point with band energies (40 atoms, 24 k-points, with a search for the band edges over many further k-points): 86 s on 16 vCPUs (AMD EPYC).", "Together these used 51 vCPU-minutes.", "Of these, the runs added for a study of the band edges with spin–orbit coupling (methods run: r²SCAN, r²SCAN+SOC) used 43 vCPU-minutes.", "A calculation may also rest on runs that weren't added for it."]}}